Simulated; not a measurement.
{"material": "amorphous Ga₀.₉Sc₀.₁O₁.₅ on 4H-SiC", "family": "amorphous insulators on GaN and silicon carbide", "design": {"channel": "4H-SiC", "host": "Ga", "guest": "Sc", "share": 0.1, "nitrogen": 0}, "what": "one periodic stack of amorphous Ga₀.₉Sc₀.₁O₁.₅ and 4H-SiC(0001), with two interfaces", "formula": "Ga41Sc5C120H24O81Si120", "method": "Quenched from the melt with the learned potential PET-MAD, and partly relaxed in r²SCAN with the channel's inner planes held. The barriers use this stack's line-up, HSE06 edges for the channel, and dielectric-dependent PBE0 edges for the vibrating glass. The channel is two mirrored halves, whose backs are capped with hydrogen and face each other across a gap.", "check_against_measurements": {"summary": "Barriers for holes were compared with 18 photoemission values from three groups, mostly of simple oxides on GaN. A change of insulator within one group's values was 0.63 eV off, against 1.03 eV for predicting no change, but among the metal oxides alone it was hardly better than predicting no change. Barriers for electrons failed the same check (1.6 eV off, no better than no change), and oxynitrides, the interface's own dipole and the other properties are unchecked.", "properties": {"barrier for holes": {"bar": "missed, with an error in a change of 0.63 eV, where 0.5 was allowed and predicting no change gives 1.03", "least_change_taken_as_resolved": "0.65 eV"}}, "failed": {"barrier for electrons": "an error in a change of 1.63 eV, against a bar of 0.50 and 1.60 for predicting no change"}}, "known_limit": "Against 12 measured cases on GaN and SiC, ten of this method's conduction edges were within about 0.8 eV, as often high as low. MgO's was about 3 eV too low, and that of an oxide of Al and Ti 1.5 eV too high. So a change in the barrier for electrons between insulators was no better than predicting none.", "caveats": ["By our own rule, a cell is partly crystallised if its cations' strongest Bragg peak is over half a perfect crystal's. Glassy ones have 0.15 to 0.4 of it, and some lie between.", "The hybrid's gaps of these glasses can miss those of real films by about 2 eV either way. Silica's is 9.9 eV against a measured 8.9 (Afanas'ev and Stesmans, 2000), and MgO's barriers on GaN are 2.3 eV for holes and 0.1 for electrons, against a measured 1.2 and 2.8 (Supardan and colleagues, 2019)."], "quench_ps": 14.1, "partly_crystallised": false, "strongest_bragg_peak_of_the_cations": 0.235, "barriers_ev": {"electrons": -0.825, "holes": 2.554}, "r2scan_gap_at_one_k_point_ev": 1.428, "largest_force_left_ev_angstrom": 0.064, "structure_from_learned_potential": {"lattice_angstrom": [[9.228, 5.328, 0.0], [-9.228, 5.328, 0.0], [0.0, 0.0, 47.246]], "sites_fractional": [["Si", 0.9935, 0.4992, 0.5798], ["Si", 0.162, 0.8352, 0.5801], ["Si", 0.9995, 0.0057, 0.5802], ["Si", 0.1632, 0.3354, 0.5801], ["Si", 0.3307, 0.6693, 0.581], ["Si", 0.3275, 0.1662, 0.582], ["Si", 0.5004, 0.5013, 0.5823], ["Si", 0.6643, 0.8374, 0.5816], ["Si", 0.4976, 0.0002, 0.5804], ["Si", 0.6635, 0.3357, 0.5806], ["Si", 0.8332, 0.6711, 0.5798], ["Si", 0.8312, 0.1674, 0.5787], ["C", 0.1626, 0.6671, 0.5673], ["C", 0.3309, 0.0005, 0.5674], ["C", 0.1649, 0.1698, 0.5666], ["C", 0.333, 0.5023, 0.5683], ["C", 0.4972, 0.834, 0.5669], ["C", 0.4961, 0.3332, 0.5678], ["C", 0.6651, 0.6696, 0.5678], ["C", 0.8318, 0.0011, 0.5666], ["C", 0.664, 0.1682, 0.5671], ["C", 0.8301, 0.5022, 0.5664], ["C", 0.9983, 0.8378, 0.5669], ["C", 0.997, 0.3349, 0.5661], ["Si", 0.1661, 0.6668, 0.5271], ["Si", 0.333, 0.0002, 0.5272], ["Si", 0.1667, 0.1674, 0.527], ["Si", 0.3338, 0.5006, 0.5276], ["Si", 0.4994, 0.8332, 0.5271], ["Si", 0.4991, 0.3333, 0.5276], ["Si", 0.6661, 0.6672, 0.5275], ["Si", 0.8331, 0.9999, 0.5269], ["Si", 0.6658, 0.1668, 0.5269], ["Si", 0.8326, 0.5002, 0.5268], ["Si", 0.9997, 0.8343, 0.5268], ["Si", 0.9996, 0.3335, 0.5266], ["C", 0.1667, 0.5, 0.5135], ["C", 0.3333, 0.8333, 0.5135], ["C", 0.1667, 1.0, 0.5135], ["C", 0.3333, 0.3333, 0.5135], ["C", 0.5, 0.6667, 0.5135], ["C", 0.5, 0.1667, 0.5135], ["C", 0.6667, 0.5, 0.5135], ["C", 0.8333, 0.8333, 0.5135], ["C", 0.6667, 1.0, 0.5135], ["C", 0.8333, 0.3333, 0.5135], ["C", 0.0, 0.6667, 0.5135], ["C", 0.0, 0.1667, 0.5135], ["Si", 0.1667, 0.5, 0.4734], ["Si", 0.3333, 0.8333, 0.4734], ["Si", 0.1667, 1.0, 0.4734], ["Si", 0.3333, 0.3333, 0.4734], ["Si", 0.5, 0.6667, 0.4734], ["Si", 0.5, 0.1667, 0.4734], ["Si", 0.6667, 0.5, 0.4734], ["Si", 0.8333, 0.8333, 0.4734], ["Si", 0.6667, 1.0, 0.4734], ["Si", 0.8333, 0.3333, 0.4734], ["Si", 0.0, 0.6667, 0.4734], ["Si", 0.0, 0.1667, 0.4734], ["C", 0.1667, 0.6667, 0.4601], ["C", 0.3333, 0.0, 0.4601], ["C", 0.1667, 0.1667, 0.4601], ["C", 0.3333, 0.5, 0.4601], ["C", 0.5, 0.8333, 0.4601], ["C", 0.5, 0.3333, 0.4601], ["C", 0.6667, 0.6667, 0.4601], ["C", 0.8333, 0.0, 0.4601], ["C", 0.6667, 0.1667, 0.4601], ["C", 0.8333, 0.5, 0.4601], ["C", 0.0, 0.8333, 0.4601], ["C", 0.0, 0.3333, 0.4601], ["Si", 0.1667, 0.6667, 0.4201], ["Si", 0.3333, 0.0, 0.4201], ["Si", 0.1667, 0.1667, 0.4201], ["Si", 0.3333, 0.5, 0.4201], ["Si", 0.5, 0.8333, 0.4201], ["Si", 0.5, 0.3333, 0.4201], ["Si", 0.6667, 0.6667, 0.4201], ["Si", 0.8333, 0.0, 0.4201], ["Si", 0.6667, 0.1667, 0.4201], ["Si", 0.8333, 0.5, 0.4201], ["Si", 0.0, 0.8333, 0.4201], ["Si", 0.0, 0.3333, 0.4201], ["C", 1.0, 0.5, 0.4069], ["C", 0.1667, 0.8333, 0.4069], ["C", 0.0, 0.0, 0.4069], ["C", 0.1667, 0.3333, 0.4069], ["C", 0.3333, 0.6667, 0.4069], ["C", 0.3333, 0.1667, 0.4069], ["C", 0.5, 0.5, 0.4069], ["C", 0.6667, 0.8333, 0.4069], ["C", 0.5, 1.0, 0.4069], ["C", 0.6667, 0.3333, 0.4069], ["C", 0.8333, 0.6667, 0.4069], ["C", 0.8333, 0.1667, 0.4069], ["Si", 1.0, 0.5, 0.3669], ["Si", 0.1667, 0.8333, 0.3669], ["Si", 0.0, 0.0, 0.3669], ["Si", 0.1667, 0.3333, 0.3669], ["Si", 0.3333, 0.6667, 0.3669], ["Si", 0.3333, 0.1667, 0.3669], ["Si", 0.5, 0.5, 0.3669], ["Si", 0.6667, 0.8333, 0.3669], ["Si", 0.5, 1.0, 0.3669], ["Si", 0.6667, 0.3333, 0.3669], ["Si", 0.8333, 0.6667, 0.3669], ["Si", 0.8333, 0.1667, 0.3669], ["C", 0.1667, 0.6667, 0.3535], ["C", 0.3333, 0.0, 0.3535], ["C", 0.1667, 0.1667, 0.3535], ["C", 0.3333, 0.5, 0.3535], ["C", 0.5, 0.8333, 0.3535], ["C", 0.5, 0.3333, 0.3535], ["C", 0.6667, 0.6667, 0.3535], ["C", 0.8333, 0.0, 0.3535], ["C", 0.6667, 0.1667, 0.3535], ["C", 0.8333, 0.5, 0.3535], ["C", 0.0, 0.8333, 0.3535], ["C", 0.0, 0.3333, 0.3535], ["H", 0.1667, 0.6667, 0.3309], ["H", 0.3333, 0.0, 0.3309], ["H", 0.1667, 0.1667, 0.3309], ["H", 0.3333, 0.5, 0.3309], ["H", 0.5, 0.8333, 0.3309], ["H", 0.5, 0.3333, 0.3309], ["H", 0.6667, 0.6667, 0.3309], ["H", 0.8333, 0.0, 0.3309], ["H", 0.6667, 0.1667, 0.3309], ["H", 0.8333, 0.5, 0.3309], ["H", 0.0, 0.8333, 0.3309], ["H", 0.0, 0.3333, 0.3309], ["Si", 0.0016, 0.5003, 0.0003], ["Si", 0.1708, 0.8338, 0.9992], ["Si", 0.0018, 0.9991, 0.0008], ["Si", 0.1686, 0.3342, 0.0022], ["Si", 0.3345, 0.6649, 0.001], ["Si", 0.3361, 0.1672, 0.9995], ["Si", 0.5027, 0.5017, 0.999], ["Si", 0.6685, 0.8352, 0.9996], ["Si", 0.5045, 0.0008, 0.0005], ["Si", 0.6724, 0.3385, 0.9991], ["Si", 0.8347, 0.6691, 0.9989], ["Si", 0.8354, 0.1673, 0.0015], ["C", 0.1678, 0.6665, 0.0131], ["C", 0.3367, 0.0011, 0.013], ["C", 0.1694, 0.1667, 0.0133], ["C", 0.3363, 0.4996, 0.0139], ["C", 0.5016, 0.8334, 0.0133], ["C", 0.5029, 0.3346, 0.0122], ["C", 0.668, 0.6683, 0.0129], ["C", 0.8348, 0.0001, 0.0137], ["C", 0.669, 0.1695, 0.0131], ["C", 0.8367, 0.5032, 0.013], ["C", 0.0031, 0.8331, 0.0127], ["C", 0.0012, 0.3342, 0.0142], ["Si", 0.1665, 0.6667, 0.0532], ["Si", 0.3339, 0.0001, 0.0531], ["Si", 0.1675, 0.1666, 0.0534], ["Si", 0.3343, 0.5001, 0.0536], ["Si", 0.5003, 0.8333, 0.0533], ["Si", 0.5007, 0.3337, 0.0528], ["Si", 0.6668, 0.6669, 0.0529], ["Si", 0.8334, 0.9996, 0.0535], ["Si", 0.6669, 0.1674, 0.0533], ["Si", 0.8339, 0.5008, 0.0531], ["Si", 0.0004, 0.8329, 0.053], ["Si", 1.0, 0.3335, 0.0538], ["C", 0.1667, 0.5, 0.0665], ["C", 0.3333, 0.8333, 0.0665], ["C", 0.1667, 1.0, 0.0665], ["C", 0.3333, 0.3333, 0.0665], ["C", 0.5, 0.6667, 0.0665], ["C", 0.5, 0.1667, 0.0665], ["C", 0.6667, 0.5, 0.0665], ["C", 0.8333, 0.8333, 0.0665], ["C", 0.6667, 1.0, 0.0665], ["C", 0.8333, 0.3333, 0.0665], ["C", 0.0, 0.6667, 0.0665], ["C", 0.0, 0.1667, 0.0665], ["Si", 0.1667, 0.5, 0.1066], ["Si", 0.3333, 0.8333, 0.1066], ["Si", 0.1667, 1.0, 0.1066], ["Si", 0.3333, 0.3333, 0.1066], ["Si", 0.5, 0.6667, 0.1066], ["Si", 0.5, 0.1667, 0.1066], ["Si", 0.6667, 0.5, 0.1066], ["Si", 0.8333, 0.8333, 0.1066], ["Si", 0.6667, 1.0, 0.1066], ["Si", 0.8333, 0.3333, 0.1066], ["Si", 0.0, 0.6667, 0.1066], ["Si", 0.0, 0.1667, 0.1066], ["C", 0.1667, 0.6667, 0.1199], ["C", 0.3333, 0.0, 0.1199], ["C", 0.1667, 0.1667, 0.1199], ["C", 0.3333, 0.5, 0.1199], ["C", 0.5, 0.8333, 0.1199], ["C", 0.5, 0.3333, 0.1199], ["C", 0.6667, 0.6667, 0.1199], ["C", 0.8333, 0.0, 0.1199], ["C", 0.6667, 0.1667, 0.1199], ["C", 0.8333, 0.5, 0.1199], ["C", 0.0, 0.8333, 0.1199], ["C", 0.0, 0.3333, 0.1199], ["Si", 0.1667, 0.6667, 0.1599], ["Si", 0.3333, 0.0, 0.1599], ["Si", 0.1667, 0.1667, 0.1599], ["Si", 0.3333, 0.5, 0.1599], ["Si", 0.5, 0.8333, 0.1599], ["Si", 0.5, 0.3333, 0.1599], ["Si", 0.6667, 0.6667, 0.1599], ["Si", 0.8333, 0.0, 0.1599], ["Si", 0.6667, 0.1667, 0.1599], ["Si", 0.8333, 0.5, 0.1599], ["Si", 0.0, 0.8333, 0.1599], ["Si", 0.0, 0.3333, 0.1599], ["C", 1.0, 0.5, 0.1731], ["C", 0.1667, 0.8333, 0.1731], ["C", 0.0, 0.0, 0.1731], ["C", 0.1667, 0.3333, 0.1731], ["C", 0.3333, 0.6667, 0.1731], ["C", 0.3333, 0.1667, 0.1731], ["C", 0.5, 0.5, 0.1731], ["C", 0.6667, 0.8333, 0.1731], ["C", 0.5, 1.0, 0.1731], ["C", 0.6667, 0.3333, 0.1731], ["C", 0.8333, 0.6667, 0.1731], ["C", 0.8333, 0.1667, 0.1731], ["Si", 1.0, 0.5, 0.2132], ["Si", 0.1667, 0.8333, 0.2132], ["Si", 0.0, 0.0, 0.2132], ["Si", 0.1667, 0.3333, 0.2132], ["Si", 0.3333, 0.6667, 0.2132], ["Si", 0.3333, 0.1667, 0.2132], ["Si", 0.5, 0.5, 0.2132], ["Si", 0.6667, 0.8333, 0.2132], ["Si", 0.5, 1.0, 0.2132], ["Si", 0.6667, 0.3333, 0.2132], ["Si", 0.8333, 0.6667, 0.2132], ["Si", 0.8333, 0.1667, 0.2132], ["C", 0.1667, 0.6667, 0.2265], ["C", 0.3333, 0.0, 0.2265], ["C", 0.1667, 0.1667, 0.2265], ["C", 0.3333, 0.5, 0.2265], ["C", 0.5, 0.8333, 0.2265], ["C", 0.5, 0.3333, 0.2265], ["C", 0.6667, 0.6667, 0.2265], ["C", 0.8333, 0.0, 0.2265], ["C", 0.6667, 0.1667, 0.2265], ["C", 0.8333, 0.5, 0.2265], ["C", 0.0, 0.8333, 0.2265], ["C", 0.0, 0.3333, 0.2265], ["H", 0.1667, 0.6667, 0.2492], ["H", 0.3333, 0.0, 0.2492], ["H", 0.1667, 0.1667, 0.2492], ["H", 0.3333, 0.5, 0.2492], ["H", 0.5, 0.8333, 0.2492], ["H", 0.5, 0.3333, 0.2492], ["H", 0.6667, 0.6667, 0.2492], ["H", 0.8333, 0.0, 0.2492], ["H", 0.6667, 0.1667, 0.2492], ["H", 0.8333, 0.5, 0.2492], ["H", 0.0, 0.8333, 0.2492], ["H", 0.0, 0.3333, 0.2492], ["O", 0.5387, 0.1256, 0.7533], ["O", 0.8298, 0.0172, 0.6625], ["O", 0.4991, 0.8487, 0.6637], ["O", 0.3171, 0.6715, 0.6159], ["Ga", 0.8095, 0.3462, 0.64], ["O", 0.5539, 0.8649, 0.9158], ["O", 0.3428, 0.5337, 0.8126], ["O", 0.2211, 0.112, 0.7156], ["Ga", 0.5199, 0.6718, 0.8334], ["O", 0.3107, 0.1537, 0.6157], ["O", 0.3685, 0.0656, 0.9131], ["O", 0.1891, 0.9956, 0.7804], ["O", 0.9989, 0.0013, 0.9662], ["O", 0.8147, 0.514, 0.6575], ["Ga", 0.5706, 0.872, 0.8764], ["Ga", 0.2699, 0.2244, 0.7461], ["Ga", 0.1922, 0.3151, 0.69], ["Ga", 0.6767, 0.543, 0.6368], ["Ga", 0.3819, 0.5704, 0.7394], ["Ga", 0.8405, 0.3553, 0.9384], ["Ga", 0.6627, 0.0018, 0.6368], ["O", 0.1632, 0.202, 0.9191], ["Ga", 0.4832, 0.6612, 0.6721], ["O", 0.9741, 0.3233, 0.6584], ["Ga", 0.841, 0.1721, 0.6852], ["O", 0.6889, 0.0572, 0.7119], ["O", 0.3288, 0.6472, 0.9667], ["O", 0.5548, 0.0332, 0.8702], ["Sc", 0.9086, 0.8855, 0.8566], ["O", 0.2085, 0.2234, 0.8205], ["Ga", 0.2704, 0.9928, 0.7005], ["O", 0.6629, 0.6606, 0.9215], ["O", 0.666, 0.8444, 0.9647], ["Ga", 0.0794, 0.2709, 0.8367], ["O", 0.9811, 0.1169, 0.8631], ["Ga", 0.051, 0.2396, 0.8935], ["O", 0.5592, 0.8327, 0.8142], ["O", 0.1596, 0.3319, 0.9672], ["O", 0.9586, 0.8273, 0.8994], ["Ga", 0.0814, 0.0697, 0.7941], ["O", 0.5056, 0.5044, 0.9643], ["O", 0.8157, 0.8465, 0.715], ["Ga", 0.7356, 0.966, 0.8032], ["O", 0.3096, 0.3876, 0.7231], ["O", 0.335, 0.1527, 0.9644], ["Ga", 0.6876, 0.0207, 0.9377], ["O", 0.8644, 0.2863, 0.7624], ["O", 0.4891, 0.7255, 0.7121], ["O", 0.8779, 0.502, 0.8181], ["O", 0.9946, 0.8529, 0.6621], ["O", 0.1331, 0.1755, 0.6625], ["O", 0.2892, 0.9956, 0.6628], ["Ga", 0.5911, 0.1347, 0.8363], ["Ga", 0.231, 0.5846, 0.8792], ["O", 0.6271, 0.2943, 0.8613], ["Ga", 0.0209, 0.66, 0.837], ["O", 0.7242, 0.9658, 0.7635], ["O", 0.0127, 0.2673, 0.7104], ["O", 0.8278, 0.6737, 0.9646], ["Ga", 0.6988, 0.115, 0.7492], ["Ga", 0.8425, 0.3283, 0.801], ["O", 0.9085, 0.9721, 0.813], ["O", 0.4117, 0.6948, 0.864], ["O", 0.1427, 0.6737, 0.6582], ["O", 0.4071, 0.2988, 0.7753], ["Ga", 0.6984, 0.4589, 0.8369], ["Sc", 0.8519, 0.8342, 0.9337], ["O", 0.1866, 0.8395, 0.9647], ["O", 0.8355, 0.6333, 0.8575], ["Ga", 0.2268, 0.9039, 0.8092], ["O", 0.152, 0.3932, 0.8682], ["Ga", 0.6737, 0.8, 0.7394], ["O", 0.6912, 0.3585, 0.9646], ["Ga", 0.5635, 0.1915, 0.8958], ["Ga", 0.9258, 0.6425, 0.8921], ["O", 0.5498, 0.5035, 0.8294], ["Ga", 0.3826, 0.3858, 0.8076], ["Ga", 0.1976, 0.5536, 0.7967], ["O", 0.0814, 0.6285, 0.874], ["O", 0.4996, 0.993, 0.6153], ["Ga", 0.3392, 0.2216, 0.926], ["O", 0.6706, 0.3478, 0.6151], ["O", 0.6966, 0.1865, 0.9209], ["O", 0.8301, 0.164, 0.6139], ["O", 0.6958, 0.1693, 0.6605], ["O", 0.5102, 0.0008, 0.9652], ["O", 0.3433, 0.8928, 0.7161], ["O", 0.0053, 0.4899, 0.965], ["Ga", 0.9949, 0.1742, 0.6357], ["O", 0.838, 0.1685, 0.9666], ["O", 0.1518, 0.837, 0.6151], ["Ga", 0.1642, 0.4902, 0.9457], ["O", 0.1026, 0.1987, 0.7648], ["O", 0.1459, 0.3374, 0.6146], ["O", 0.2878, 0.5721, 0.9159], ["O", 0.299, 0.5017, 0.6712], ["O", 0.0398, 0.3749, 0.8102], ["O", 0.6653, 0.8539, 0.6156], ["Ga", 0.3457, 0.9848, 0.9479], ["Ga", 0.1632, 0.0358, 0.6411], ["O", 0.417, 0.0468, 0.8148], ["O", 0.1984, 0.5123, 0.7579], ["Sc", 0.496, 0.6762, 0.9362], ["O", 0.0076, 0.0222, 0.6153], ["O", 0.8608, 0.0301, 0.9225], ["O", 0.7545, 0.1408, 0.8181], ["O", 0.5142, 0.5051, 0.6168], ["O", 0.1811, 0.7058, 0.8108], ["O", 0.8289, 0.5033, 0.9188], ["Sc", 0.1564, 0.5076, 0.6411], ["Ga", 0.5043, 0.9102, 0.7013], ["O", 0.8407, 0.6754, 0.6147], ["Ga", 0.0088, 0.163, 0.9471], ["Ga", 0.9857, 0.6895, 0.644], ["Ga", 0.0427, 0.3191, 0.7483], ["O", 0.5453, 0.6439, 0.7604], ["O", 0.9829, 0.4908, 0.6148], ["Sc", 0.3195, 0.8475, 0.6403], ["Ga", 0.8305, 0.8469, 0.6766], ["Ga", 0.4843, 0.1788, 0.784], ["O", 0.0038, 0.3322, 0.9233], ["Ga", 0.6624, 0.5001, 0.9388], ["O", 0.6976, 0.8186, 0.8605], ["O", 0.5245, 0.3437, 0.9155], ["O", 0.6421, 0.3001, 0.8068], ["O", 0.0806, 0.8584, 0.8361], ["O", 0.6557, 0.6686, 0.6652]]}, "structure_after_r2scan": {"lattice_angstrom": [[9.228, 5.328, 0.0], [-9.228, 5.328, 0.0], [0.0, 0.0, 47.246]], "sites_fractional": [["Si", 0.9945, 0.4975, 0.5794], ["Si", 0.1634, 0.8338, 0.5796], ["Si", 0.0007, 0.0042, 0.5798], ["Si", 0.1645, 0.334, 0.5796], ["Si", 0.3316, 0.6677, 0.5804], ["Si", 0.3288, 0.1647, 0.5816], ["Si", 0.5017, 0.4999, 0.5819], ["Si", 0.6655, 0.8357, 0.5811], ["Si", 0.4989, 0.999, 0.58], ["Si", 0.6646, 0.3343, 0.5802], ["Si", 0.8345, 0.6696, 0.5794], ["Si", 0.8325, 0.1661, 0.5783], ["C", 0.1634, 0.6659, 0.5671], ["C", 0.3323, 0.9995, 0.5672], ["C", 0.1662, 0.1688, 0.5664], ["C", 0.3343, 0.5011, 0.5682], ["C", 0.4982, 0.8326, 0.5668], ["C", 0.4971, 0.3318, 0.5677], ["C", 0.6662, 0.6683, 0.5677], ["C", 0.8328, 0.9999, 0.5665], ["C", 0.6652, 0.1671, 0.5671], ["C", 0.8311, 0.5008, 0.5663], ["C", 0.9995, 0.8365, 0.5668], ["C", 0.9981, 0.3336, 0.566], ["Si", 0.1661, 0.6665, 0.5269], ["Si", 0.3333, 0.9999, 0.5271], ["Si", 0.1668, 0.1672, 0.5268], ["Si", 0.334, 0.5002, 0.5274], ["Si", 0.4995, 0.8328, 0.527], ["Si", 0.4991, 0.3329, 0.5274], ["Si", 0.6663, 0.6669, 0.5273], ["Si", 0.8334, 0.9997, 0.5267], ["Si", 0.6661, 0.1667, 0.5269], ["Si", 0.8328, 0.5, 0.5266], ["Si", 0.9999, 0.8341, 0.5267], ["Si", 0.9996, 0.3332, 0.5264], ["C", 0.1667, 0.5, 0.5135], ["C", 0.3333, 0.8333, 0.5135], ["C", 0.1667, 1.0, 0.5135], ["C", 0.3333, 0.3333, 0.5135], ["C", 0.5, 0.6667, 0.5135], ["C", 0.5, 0.1667, 0.5135], ["C", 0.6667, 0.5, 0.5135], ["C", 0.8333, 0.8333, 0.5135], ["C", 0.6667, 1.0, 0.5135], ["C", 0.8333, 0.3333, 0.5135], ["C", 0.0, 0.6667, 0.5135], ["C", 0.0, 0.1667, 0.5135], ["Si", 0.1667, 0.5, 0.4734], ["Si", 0.3333, 0.8333, 0.4734], ["Si", 0.1667, 1.0, 0.4734], ["Si", 0.3333, 0.3333, 0.4734], ["Si", 0.5, 0.6667, 0.4734], ["Si", 0.5, 0.1667, 0.4734], ["Si", 0.6667, 0.5, 0.4734], ["Si", 0.8333, 0.8333, 0.4734], ["Si", 0.6667, 1.0, 0.4734], ["Si", 0.8333, 0.3333, 0.4734], ["Si", 0.0, 0.6667, 0.4734], ["Si", 0.0, 0.1667, 0.4734], ["C", 0.1667, 0.6667, 0.4601], ["C", 0.3333, 0.0, 0.4601], ["C", 0.1667, 0.1667, 0.4601], ["C", 0.3333, 0.5, 0.4601], ["C", 0.5, 0.8333, 0.4601], ["C", 0.5, 0.3333, 0.4601], ["C", 0.6667, 0.6667, 0.4601], ["C", 0.8333, 0.0, 0.4601], ["C", 0.6667, 0.1667, 0.4601], ["C", 0.8333, 0.5, 0.4601], ["C", 0.0, 0.8333, 0.4601], ["C", 0.0, 0.3333, 0.4601], ["Si", 0.1667, 0.6667, 0.4201], ["Si", 0.3333, 0.0, 0.4201], ["Si", 0.1667, 0.1667, 0.4201], ["Si", 0.3333, 0.5, 0.4201], ["Si", 0.5, 0.8333, 0.4201], ["Si", 0.5, 0.3333, 0.4201], ["Si", 0.6667, 0.6667, 0.4201], ["Si", 0.8333, 0.0, 0.4201], ["Si", 0.6667, 0.1667, 0.4201], ["Si", 0.8333, 0.5, 0.4201], ["Si", 0.0, 0.8333, 0.4201], ["Si", 0.0, 0.3333, 0.4201], ["C", 1.0, 0.5, 0.4069], ["C", 0.1667, 0.8333, 0.4069], ["C", 0.0, 0.0, 0.4069], ["C", 0.1667, 0.3333, 0.4069], ["C", 0.3333, 0.6667, 0.4069], ["C", 0.3333, 0.1667, 0.4069], ["C", 0.5, 0.5, 0.4069], ["C", 0.6667, 0.8333, 0.4069], ["C", 0.5, 1.0, 0.4069], ["C", 0.6667, 0.3333, 0.4069], ["C", 0.8333, 0.6667, 0.4069], ["C", 0.8333, 0.1667, 0.4069], ["Si", 1.0, 0.5, 0.3669], ["Si", 0.1667, 0.8333, 0.3669], ["Si", 0.0, 0.0, 0.3669], ["Si", 0.1667, 0.3333, 0.3669], ["Si", 0.3333, 0.6667, 0.3669], ["Si", 0.3333, 0.1667, 0.3669], ["Si", 0.5, 0.5, 0.3669], ["Si", 0.6667, 0.8333, 0.3669], ["Si", 0.5, 1.0, 0.3669], ["Si", 0.6667, 0.3333, 0.3669], ["Si", 0.8333, 0.6667, 0.3669], ["Si", 0.8333, 0.1667, 0.3669], ["C", 0.1667, 0.6667, 0.3535], ["C", 0.3333, 0.0, 0.3535], ["C", 0.1667, 0.1667, 0.3535], ["C", 0.3333, 0.5, 0.3535], ["C", 0.5, 0.8333, 0.3535], ["C", 0.5, 0.3333, 0.3535], ["C", 0.6667, 0.6667, 0.3535], ["C", 0.8333, 0.0, 0.3535], ["C", 0.6667, 0.1667, 0.3535], ["C", 0.8333, 0.5, 0.3535], ["C", 0.0, 0.8333, 0.3535], ["C", 0.0, 0.3333, 0.3535], ["H", 0.1667, 0.6667, 0.3309], ["H", 0.3333, 0.0, 0.3309], ["H", 0.1667, 0.1667, 0.3309], ["H", 0.3333, 0.5, 0.3309], ["H", 0.5, 0.8333, 0.3309], ["H", 0.5, 0.3333, 0.3309], ["H", 0.6667, 0.6667, 0.3309], ["H", 0.8333, 0.0, 0.3309], ["H", 0.6667, 0.1667, 0.3309], ["H", 0.8333, 0.5, 0.3309], ["H", 0.0, 0.8333, 0.3309], ["H", 0.0, 0.3333, 0.3309], ["Si", 0.0001, 0.4986, 0.0002], ["Si", 0.1689, 0.8319, 0.999], ["Si", 0.0002, 0.9972, 0.0006], ["Si", 0.1674, 0.3327, 0.0021], ["Si", 0.3327, 0.6631, 0.0008], ["Si", 0.3347, 0.1656, 0.9995], ["Si", 0.501, 0.4995, 0.999], ["Si", 0.6675, 0.8338, 0.9994], ["Si", 0.5032, 0.9991, 0.0003], ["Si", 0.6706, 0.3365, 0.9991], ["Si", 0.8335, 0.6673, 0.9987], ["Si", 0.8337, 0.1656, 0.0014], ["C", 0.1665, 0.6652, 0.013], ["C", 0.3355, 0.9996, 0.0128], ["C", 0.1681, 0.1653, 0.0131], ["C", 0.335, 0.4982, 0.0138], ["C", 0.5004, 0.8319, 0.0131], ["C", 0.5014, 0.3328, 0.0121], ["C", 0.6669, 0.6668, 0.0127], ["C", 0.8337, 0.9988, 0.0136], ["C", 0.6677, 0.1677, 0.0129], ["C", 0.8353, 0.5016, 0.0128], ["C", 0.0018, 0.8317, 0.0126], ["C", 0.9999, 0.3327, 0.0141], ["Si", 0.1662, 0.6664, 0.0532], ["Si", 0.3337, 0.9999, 0.053], ["Si", 0.1671, 0.1663, 0.0534], ["Si", 0.3341, 0.4997, 0.0535], ["Si", 0.5001, 0.8329, 0.0532], ["Si", 0.5003, 0.3333, 0.0528], ["Si", 0.6666, 0.6668, 0.0528], ["Si", 0.833, 0.9993, 0.0534], ["Si", 0.6666, 0.1671, 0.0532], ["Si", 0.8338, 0.5006, 0.053], ["Si", 0.0001, 0.8326, 0.0529], ["Si", 0.9997, 0.3333, 0.0537], ["C", 0.1667, 0.5, 0.0665], ["C", 0.3333, 0.8333, 0.0665], ["C", 0.1667, 1.0, 0.0665], ["C", 0.3333, 0.3333, 0.0665], ["C", 0.5, 0.6667, 0.0665], ["C", 0.5, 0.1667, 0.0665], ["C", 0.6667, 0.5, 0.0665], ["C", 0.8333, 0.8333, 0.0665], ["C", 0.6667, 1.0, 0.0665], ["C", 0.8333, 0.3333, 0.0665], ["C", 0.0, 0.6667, 0.0665], ["C", 0.0, 0.1667, 0.0665], ["Si", 0.1667, 0.5, 0.1066], ["Si", 0.3333, 0.8333, 0.1066], ["Si", 0.1667, 1.0, 0.1066], ["Si", 0.3333, 0.3333, 0.1066], ["Si", 0.5, 0.6667, 0.1066], ["Si", 0.5, 0.1667, 0.1066], ["Si", 0.6667, 0.5, 0.1066], ["Si", 0.8333, 0.8333, 0.1066], ["Si", 0.6667, 1.0, 0.1066], ["Si", 0.8333, 0.3333, 0.1066], ["Si", 0.0, 0.6667, 0.1066], ["Si", 0.0, 0.1667, 0.1066], ["C", 0.1667, 0.6667, 0.1199], ["C", 0.3333, 0.0, 0.1199], ["C", 0.1667, 0.1667, 0.1199], ["C", 0.3333, 0.5, 0.1199], ["C", 0.5, 0.8333, 0.1199], ["C", 0.5, 0.3333, 0.1199], ["C", 0.6667, 0.6667, 0.1199], ["C", 0.8333, 0.0, 0.1199], ["C", 0.6667, 0.1667, 0.1199], ["C", 0.8333, 0.5, 0.1199], ["C", 0.0, 0.8333, 0.1199], ["C", 0.0, 0.3333, 0.1199], ["Si", 0.1667, 0.6667, 0.1599], ["Si", 0.3333, 0.0, 0.1599], ["Si", 0.1667, 0.1667, 0.1599], ["Si", 0.3333, 0.5, 0.1599], ["Si", 0.5, 0.8333, 0.1599], ["Si", 0.5, 0.3333, 0.1599], ["Si", 0.6667, 0.6667, 0.1599], ["Si", 0.8333, 0.0, 0.1599], ["Si", 0.6667, 0.1667, 0.1599], ["Si", 0.8333, 0.5, 0.1599], ["Si", 0.0, 0.8333, 0.1599], ["Si", 0.0, 0.3333, 0.1599], ["C", 1.0, 0.5, 0.1731], ["C", 0.1667, 0.8333, 0.1731], ["C", 0.0, 0.0, 0.1731], ["C", 0.1667, 0.3333, 0.1731], ["C", 0.3333, 0.6667, 0.1731], ["C", 0.3333, 0.1667, 0.1731], ["C", 0.5, 0.5, 0.1731], ["C", 0.6667, 0.8333, 0.1731], ["C", 0.5, 1.0, 0.1731], ["C", 0.6667, 0.3333, 0.1731], ["C", 0.8333, 0.6667, 0.1731], ["C", 0.8333, 0.1667, 0.1731], ["Si", 1.0, 0.5, 0.2132], ["Si", 0.1667, 0.8333, 0.2132], ["Si", 0.0, 0.0, 0.2132], ["Si", 0.1667, 0.3333, 0.2132], ["Si", 0.3333, 0.6667, 0.2132], ["Si", 0.3333, 0.1667, 0.2132], ["Si", 0.5, 0.5, 0.2132], ["Si", 0.6667, 0.8333, 0.2132], ["Si", 0.5, 1.0, 0.2132], ["Si", 0.6667, 0.3333, 0.2132], ["Si", 0.8333, 0.6667, 0.2132], ["Si", 0.8333, 0.1667, 0.2132], ["C", 0.1667, 0.6667, 0.2265], ["C", 0.3333, 0.0, 0.2265], ["C", 0.1667, 0.1667, 0.2265], ["C", 0.3333, 0.5, 0.2265], ["C", 0.5, 0.8333, 0.2265], ["C", 0.5, 0.3333, 0.2265], ["C", 0.6667, 0.6667, 0.2265], ["C", 0.8333, 0.0, 0.2265], ["C", 0.6667, 0.1667, 0.2265], ["C", 0.8333, 0.5, 0.2265], ["C", 0.0, 0.8333, 0.2265], ["C", 0.0, 0.3333, 0.2265], ["H", 0.1667, 0.6667, 0.2492], ["H", 0.3333, 0.0, 0.2492], ["H", 0.1667, 0.1667, 0.2492], ["H", 0.3333, 0.5, 0.2492], ["H", 0.5, 0.8333, 0.2492], ["H", 0.5, 0.3333, 0.2492], ["H", 0.6667, 0.6667, 0.2492], ["H", 0.8333, 0.0, 0.2492], ["H", 0.6667, 0.1667, 0.2492], ["H", 0.8333, 0.5, 0.2492], ["H", 0.0, 0.8333, 0.2492], ["H", 0.0, 0.3333, 0.2492], ["O", 0.5357, 0.1093, 0.7538], ["O", 0.8317, 0.0123, 0.6621], ["O", 0.5024, 0.8421, 0.6633], ["O", 0.3177, 0.6691, 0.6154], ["Ga", 0.8122, 0.3422, 0.6395], ["O", 0.5522, 0.857, 0.916], ["O", 0.3381, 0.5184, 0.8127], ["O", 0.2258, 0.1009, 0.7161], ["Ga", 0.5155, 0.6572, 0.8339], ["O", 0.3121, 0.1506, 0.6154], ["O", 0.3637, 0.0598, 0.9131], ["O", 0.1846, 0.9802, 0.781], ["O", 0.9954, 0.9985, 0.9659], ["O", 0.8181, 0.5096, 0.6571], ["Ga", 0.5623, 0.8568, 0.8768], ["Ga", 0.2695, 0.2168, 0.7455], ["Ga", 0.1913, 0.3136, 0.689], ["Ga", 0.679, 0.5355, 0.6358], ["Ga", 0.3826, 0.5609, 0.7393], ["Ga", 0.8363, 0.3485, 0.9389], ["Ga", 0.6656, 0.9986, 0.6362], ["O", 0.1578, 0.1946, 0.9188], ["Ga", 0.4872, 0.6552, 0.6713], ["O", 0.9789, 0.319, 0.6584], ["Ga", 0.8427, 0.1667, 0.6849], ["O", 0.69, 0.0512, 0.7115], ["O", 0.3259, 0.6448, 0.9664], ["O", 0.5485, 0.0186, 0.8704], ["Sc", 0.9026, 0.8732, 0.8566], ["O", 0.2041, 0.211, 0.8203], ["Ga", 0.2755, 0.9847, 0.7002], ["O", 0.6597, 0.655, 0.9213], ["O", 0.6662, 0.8423, 0.9642], ["Ga", 0.0759, 0.2576, 0.8372], ["O", 0.9741, 0.101, 0.8627], ["Ga", 0.0311, 0.2184, 0.8942], ["O", 0.5546, 0.8096, 0.8118], ["O", 0.1583, 0.3299, 0.9669], ["O", 0.9499, 0.8182, 0.899], ["Ga", 0.079, 0.0582, 0.7938], ["O", 0.5028, 0.5005, 0.9642], ["O", 0.8165, 0.838, 0.7139], ["Ga", 0.731, 0.9494, 0.8028], ["O", 0.3082, 0.3791, 0.7225], ["O", 0.3328, 0.1498, 0.9642], ["Ga", 0.6843, 0.0155, 0.9379], ["O", 0.8615, 0.2739, 0.7624], ["O", 0.4917, 0.7159, 0.7119], ["O", 0.8719, 0.4835, 0.8189], ["O", 0.9978, 0.8495, 0.6612], ["O", 0.1358, 0.172, 0.6622], ["O", 0.2936, 0.9931, 0.6625], ["Ga", 0.5841, 0.1188, 0.8366], ["Ga", 0.2236, 0.569, 0.8797], ["O", 0.6178, 0.2783, 0.8614], ["Ga", 0.0134, 0.6438, 0.8377], ["O", 0.7246, 0.9529, 0.7629], ["O", 0.0135, 0.2625, 0.7103], ["O", 0.8262, 0.6703, 0.9643], ["Ga", 0.6973, 0.1018, 0.7492], ["Ga", 0.8365, 0.3117, 0.8012], ["O", 0.905, 0.9582, 0.8124], ["O", 0.4032, 0.6812, 0.8635], ["O", 0.1452, 0.6706, 0.6577], ["O", 0.4031, 0.2848, 0.7754], ["Ga", 0.6924, 0.4434, 0.8375], ["Sc", 0.8479, 0.8292, 0.9342], ["O", 0.1829, 0.8367, 0.9644], ["O", 0.8291, 0.6182, 0.8577], ["Ga", 0.2198, 0.888, 0.81], ["O", 0.1376, 0.3766, 0.8689], ["Ga", 0.6765, 0.7874, 0.7389], ["O", 0.6869, 0.3532, 0.9644], ["Ga", 0.5567, 0.1817, 0.8963], ["Ga", 0.9213, 0.6342, 0.8925], ["O", 0.5462, 0.4894, 0.8293], ["Ga", 0.3796, 0.3718, 0.8078], ["Ga", 0.193, 0.5388, 0.7971], ["O", 0.0764, 0.6173, 0.8745], ["O", 0.5016, 0.9908, 0.6151], ["Ga", 0.3349, 0.2173, 0.9261], ["O", 0.6725, 0.3453, 0.6149], ["O", 0.6933, 0.18, 0.9205], ["O", 0.8324, 0.1625, 0.6137], ["O", 0.699, 0.1659, 0.6602], ["O", 0.5083, 0.9981, 0.9648], ["O", 0.3445, 0.8802, 0.7151], ["O", 0.0022, 0.4873, 0.9648], ["Ga", 0.9986, 0.1716, 0.6351], ["O", 0.8356, 0.1652, 0.9662], ["O", 0.1549, 0.8346, 0.6148], ["Ga", 0.1607, 0.4869, 0.9458], ["O", 0.0997, 0.185, 0.764], ["O", 0.1477, 0.3353, 0.6142], ["O", 0.2856, 0.565, 0.9159], ["O", 0.302, 0.4977, 0.6704], ["O", 0.0348, 0.3582, 0.8099], ["O", 0.667, 0.8511, 0.6152], ["Ga", 0.343, 0.9824, 0.9483], ["Ga", 0.1665, 0.0323, 0.6407], ["O", 0.411, 0.0296, 0.8149], ["O", 0.1976, 0.5002, 0.7582], ["Sc", 0.4924, 0.6691, 0.9371], ["O", 0.0096, 0.02, 0.615], ["O", 0.8614, 0.031, 0.9214], ["O", 0.7456, 0.1227, 0.8177], ["O", 0.5161, 0.5024, 0.6165], ["O", 0.1719, 0.6889, 0.8108], ["O", 0.8226, 0.4944, 0.9187], ["Sc", 0.1592, 0.5051, 0.6403], ["Ga", 0.5076, 0.8999, 0.7011], ["O", 0.8427, 0.6715, 0.6144], ["Ga", 0.0076, 0.1613, 0.9475], ["Ga", 0.9881, 0.6852, 0.6434], ["Ga", 0.0407, 0.3084, 0.7484], ["O", 0.5484, 0.6288, 0.7592], ["O", 0.9845, 0.4878, 0.6145], ["Sc", 0.3228, 0.8443, 0.6398], ["Ga", 0.8333, 0.842, 0.6756], ["Ga", 0.4775, 0.1619, 0.7842], ["O", 0.9996, 0.3287, 0.9232], ["Ga", 0.6583, 0.4937, 0.939], ["O", 0.6888, 0.8047, 0.8598], ["O", 0.52, 0.3387, 0.9151], ["O", 0.6355, 0.2847, 0.8069], ["O", 0.0717, 0.8419, 0.8363], ["O", 0.6597, 0.664, 0.6642]]}, "definitions": "The barrier for holes is the channel's valence edge less the insulator's, and that for electrons is the insulator's conduction edge less the channel's. By our own rule, the glass's valence edge passes over one filled level for every 20 anions, which in oxides usually puts it 0.2 to 0.7 eV under the highest, and with nitrogen can put it further. Its conduction edge passes over up to as many empty levels that are spread over fewer than ten atoms.", "run_times": ["r²SCAN and HSE06 on the channel's crystal (8 atoms): 8 s on 16 vCPUs (Intel Xeon).", "melt, quench and vibrations of the glass with PET-MAD, 6 runs (125 atoms): 2,678 to 3,683 s each on 4 vCPUs (AMD EPYC).", "r²SCAN relaxation of the glass in the DFT code, 6 runs (125 atoms): 161 to 437 s each on 16 vCPUs (AMD EPYC, Intel Xeon).", "levels of the glass in the DFT code, once with HSE06 and twice with dielectric-dependent PBE0, 6 runs (125 atoms): 468 to 979 s each on 16 vCPUs (AMD EPYC, Intel Xeon).", "melt and quench of the insulator on the channel with PET-MAD, 10 runs (295 atoms): 1,251 to 1,801 s each on 16 vCPUs (AMD EPYC, Intel Xeon).", "r²SCAN relaxation of the stack in the DFT code, 10 runs (391 atoms): 218 to 850 s each on 16 vCPUs (Intel Xeon)."]}